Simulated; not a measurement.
{"formula": "MgTiO3", "space_group": "R-3", "property": "relaxed structure and ground state", "method": {"name": "r²SCAN+D4", "program": "dft", "in_general": "The crystal is relaxed with density functional theory in a plane-wave PAW code, using r²SCAN+D4, with spin. That is r²SCAN, a meta-GGA functional, with the D4 correction for dispersion forces. DFT starts from a learned potential's guess (PET-MAD or PET-OMat) where that lies near the starting structure, and from the starting structure too where the guess goes far. A few collinear magnetic orders are tried wherever a moment survives, and the relaxation keeps the starting symmetry unless such an order lowers it. All this is at 0 K, for perfectly ordered crystals, without zero-point energy, spin–orbit coupling or a Hubbard U. D4 adds an attraction between pairs of atoms, whose strength goes by their elements, their numbers of neighbours and their estimated charges, and a term for triples. For many elements the pairs' strength can change abruptly with the number of neighbours, which put steps of up to 40 meV per atom in the energies of their measured crystals as we scaled the cells. Such steps turned up with Be, Na, Mg, K, Ca, Cr, Mn, Fe, Co, Ni, Rb, Sr, Tc, Ru, Pd, In, Sn, Cs, Ba, Eu, Re, Os, Tl and Pb, though seldom with some of them. Smaller ones, of up to about 7 meV per atom, also turned up with some of the other elements, most often Mo and W."}, "notes": ["The dispersion term of r²SCAN+D4 can change abruptly with an atom's number of neighbours. As we scaled measured crystals' cells, this put steps of up to 29 meV per atom in the energies of some with Mg. We didn't check this crystal or its elements' references for such a step. One could make its cell and energy wrong."], "structure": {"cell": {"a": 5.043, "c": 13.835}, "sites": [["Mg", "6c", 0, 0, 0.1453], ["Ti", "6c", 0, 0, 0.3561], ["O", "18f", 0.0179, 0.3715, 0.9199]], "relaxed_in": "r²SCAN+D4", "starting_structure": "a measured one from the Crystallography Open Database", "before_relaxation": {"space_group": "R-3", "cell": {"a": 5.054, "c": 13.898}, "sites": [["Mg", "6c", 0, 0, 0.1444], ["Ti", "6c", 0, 0, 0.355], ["O", "18f", 0.0174, 0.3726, 0.9203]]}}, "values": {"volume_Å3_per_atom": 10.16, "density_g_per_cm3": 3.93, "formation_energy_eV_per_atom": -3.295, "band_gap_eV": 4.08, "least_direct_gap_eV": 4.09, "magnetic_order": "none"}, "measured": ["Measured at an unlisted temperature: a = 5.054 Å and c = 13.898 Å (Yamanaka, American Mineralogist, 2005; COD 9003758). The relaxed volume is 0.9% smaller. In the measured cell, the relaxed fractional coordinates put every atom within 0.02 Å of its measured place."], "notes_on_the_results": {"notes": ["Relaxed MgTiO₃: space group R-3, 10 atoms in the primitive cell, 10.16 Å³ per atom, 3.93 g/cm³", "Neighbours: Mg has 6 O (3 at 2.04 and 3 at 2.15 Å) [MgO₆ octahedron, angles 77 to 102°]. Ti has 6 O (3 at 1.86 and 3 at 2.10 Å) [TiO₆ octahedron, uneven bonds, angles 79 to 103°]. O has 2 Ti at 1.86 and 2.10 Å and 2 Mg at 2.04 and 2.15 Å. The shortest Mg–Ti distance is 2.92 Å, Mg–Mg 2.97 Å and Ti–Ti 2.98 Å.", "Formation energy: −3.295 eV per atom, from hcp Mg (space group P6_3/mmc), ω-Ti (space group P6/mmm; r²SCAN+D4 puts this form 18 meV per atom lower than hcp Ti) and O₂ molecules.", "Magnetism: no moments survive from a start with parallel spins.", "Band gap (r²SCAN+D4): 4.08 eV, indirect, from a point near k = (0.43, −0.41, 0.33) to a point near k = (0.18, 0.33, 0.44). At their nearest, the two edges' k-points lie 0.25 Å⁻¹ apart. The least direct gap is 4.09 eV, at a point near k = (0.02, 0.43, 0.33). Here k is in the reciprocal axes of the conventional cell."]}, "run_times": {"this_calculation": ["r²SCAN+D4 single point, 2 runs (10 atoms): 7 s (432 k-points) and 34 s (98 k-points, spin-polarised) on 4 vCPUs (Intel Xeon).", "r²SCAN+D4 relaxation (10 atoms, 98 k-points, 6 steps): 14 s on 4 vCPUs (Intel Xeon).", "r²SCAN+D4 single point with band energies, 3 runs (10 atoms, 98 k-points): from 3 s (bands at 30 k-points) to 8 s (bands at 62 k-points) on 4 vCPUs (Intel Xeon), summing to 17 s.", "Together these used 4.8 vCPU-minutes."]}}